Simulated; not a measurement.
{"formula": "SrCoO3", "space_group": "Pna2_1", "property": "altermagnetism and spin splitting", "method": {"name": "r²SCAN+U (U = 2.3 eV on Co)", "program": "dft", "known_error": "Its classing of a given order agreed with a second analysis for all 137 antiferromagnets in our tests, and r²SCAN overstated the largest splitting by 40% in the one metal that we set against photoemission (Yang et al., arXiv:2405.12575)."}, "notes": ["These values belong to the calculated collinear order, which may well not be the real one, and another order would have others.", "The remaining notes are on the crystal's structure and ground state.", "In our tests on oxides, the gap in r²SCAN with a U missed measured ones by 0.5 eV on average, and was about as often too wide as too narrow.", "r²SCAN+U can choose the wrong magnetic order, or give one to a crystal that really has none.", "With a U, an order of the d orbitals can distort a crystal far more than it really does."], "caution": "Some of these results are doubtful; see the notes after them.", "values": {"is_altermagnet": true, "largest_spin_moment_within_a_sphere_μB": 0.93, "wave_type": "d", "mean_splitting_in_the_top_1_eV_of_filled_states_eV": 0.021, "mean_splitting_in_the_bottom_1_eV_of_empty_states_eV": 0.013, "largest_splitting_in_those_filled_states_eV": 0.197, "is_clearly_below_other_sorts_of_order": false, "best_other_order_less_best_altermagnet_meV_per_magnetic_atom": -0.1}, "measured": ["Measured on SrCoO3 (cubic perovskite, Pm-3m): ordered moment 2.5 μB (single crystal, for Co, high-pressure synthesis)."], "structure": {"cell": {"a": 4.849, "b": 9.239, "c": 5.43}, "sites": [["Sr", "4a", 0.2473, 0.085, 0], ["Co", "4a", 0.098, 0.7496, 0.0015], ["O", "4a", 0.1399, 0.3273, 0.2744], ["O", "4a", 0.1477, 0.0957, 0.5021], ["O", "4a", 0.159, 0.3273, 0.7287]], "relaxed_in": "r²SCAN+U (U = 2.3 eV on Co)", "starting_structure": "a guess, made by putting other elements into another crystal's structure, and relaxing or resizing it with learned potentials"}, "ground_state": {"method": "r²SCAN+U", "program": "dft", "energy_above_hull_meV_per_atom": 1, "magnetic_order": "antiferromagnetic", "kind_of_order_is_decided_in_this_method": false}, "notes_on_the_results": {"notes": ["In the calculated order, spins are parallel out to 4.85 Å, and opposed in 2/3 of the Co–Co pairs at 5.44 Å and in all at 5.56 Å. The real crystal's pattern can be another.", "It is an altermagnet, of d-wave type. No translation or inversion takes one spin's atoms to the other's, but a twofold screw rotation does. So the two spins' bands are split, with a sign that changes across two surfaces through Γ. Of the orders that were searched, the best that isn't an altermagnet lies within 0.5 meV per Co of it, which is too close to rank. That compares the best order of each sort on the structure and k-points of the search's rougher runs, and so leaves out what each gains by relaxing. An order that alternates from cell to cell is no altermagnet. For each of the 7 distinct ways to double the cell, the one that is most like this order was also run, with no atom moved from this order's own relaxed structure. The lowest of those, which alternates across the (001) planes, lies within 0.5 meV per Co of it, which is too close to rank. The energy that is given for the best other order counts the lowest of the doubled cells too.", "The splittings leave out spin–orbit coupling, and are between each band and the same band of the other spin at its k-point. A mean splitting is over a mesh of 1,009 k-points that is skewed to keep off the planes where symmetry allows no splitting. The largest splitting found in the top 1 eV of the filled states is 0.20 eV, between −0.87 and −0.67 eV from the valence top, at a point near k = (0.25, 0.11, 0.28). Bands are paired in order of energy, which understates a splitting where they cross. Here k is in the reciprocal axes of the conventional cell.", "Its class and wave type belong to the distorted crystal, and can be others in space group Pnma, with which the relaxation began.", "The remaining notes are on the crystal's structure and ground state.", "The crystal's structure is within 0.1 Å of space group Pnma.", "The crystal's relaxation began in space group Pnma with 20 atoms in the primitive cell, and didn't keep that symmetry.", "The pattern of the opposed spins is in doubt, since the order that was lowest in rougher runs seems to lack a change of structure by which the ground state gained."]}, "run_times": {"this_property": ["r²SCAN+U single point with band energies, 2 runs (20 atoms, 150 k-points, bands at 252 k-points, spin-polarised): 88 s to 1.7 min each on 16 vCPUs (AMD EPYC).", "r²SCAN+U single point, 8 runs (spin-polarised): from 37 s (20 atoms, 96 k-points) to 1.9 min (40 atoms, 48 k-points) on 16 vCPUs (AMD EPYC), summing to 9.0 min.", "Together these used 3.2 vCPU-hours."]}}